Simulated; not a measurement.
{"formula": "Cu3I2Cl", "space_group": "Imm2", "property": "refractive index and optical absorption", "method": {"name": "r²SCAN+rVV10 by independent particles, moved to HSE06's gap, without excitons, local fields, phonons or spin–orbit coupling", "program": "dft", "known_error": "In our tests on 54 crystals with direct gaps over 1.2 eV, it missed the refractive index measured below the gap by 3% on average, while Abbe numbers were about a quarter too high, and absorption near the edge was often only half the measured."}, "notes": ["If p, d or f levels of I form a band edge, spin–orbit coupling mixes them, which can brighten a weak or forbidden transition, though not one that parity forbids.", "The onsets share the error of HSE06's gap. In our tests on 80 compounds of Cu or Ag, HSE06 missed the measured gap by 0.35 eV on average, and was usually too narrow.", "The remaining notes are on the crystal's structure and ground state.", "r²SCAN binds monovalent Cu in halides too weakly against divalent Cu and the metal, by 0.3 to 0.5 eV for each Cu atom in our tests against measurement. So it makes the real CuCl, CuBr and CuI unstable, and halides with less Cu too stable.", "r²SCAN+rVV10 puts Cu's and Ag's filled d levels too high, so such a compound's gap is typically 1 to 2 eV too narrow, and can close."], "caution": "Some of these results are doubtful; see the notes after them.", "values": {"refractive_index_at_long_wavelengths": 2.24, "electronic_permittivity": 5.01, "refractive_index_at_589_nm": 2.35, "refractive_index_at_589_nm_by_polarisation": {"along a": 2.35, "along b": 2.36, "along c": 2.35}, "birefringence_at_long_wavelengths": 0.01, "birefringence_at_589_nm": 0.011, "abbe_number": null, "onset_of_direct_absorption_at_1_per_μm_eV": 2.55, "onset_above_band_gap_eV": 0.08, "onset_of_direct_absorption_at_10_per_μm_eV": 4.01, "direct_absorption_at_589_nm_per_μm": 0, "efficiency_of_an_ideal_solar_cell_0.5_μm_thick_by_direct_absorption_percent": 11.3}, "structure": {"cell": {"a": 4.114, "b": 12.319, "c": 5.669}, "sites": [["Cu", "2a", 0, 0, 0], ["Cu", "4d", 0, 0.3446, 0.0612], ["I", "4d", 0, 0.1629, 0.2879], ["Cl", "2b", 0, 0.5, 0.2934]], "relaxed_in": "r²SCAN+rVV10", "starting_structure": "a calculated one from the Alexandria database"}, "ground_state": {"method": "r²SCAN+rVV10", "program": "dft", "energy_above_hull_meV_per_atom": 52, "magnetic_order": "none"}, "notes_on_the_results": {"notes": ["Every transition is moved up by 1.13 eV, which makes the least direct gap 2.47 eV, as in HSE06. That is also its band gap.", "The transition across r²SCAN+rVV10's least direct gap, at Γ, is weak: its Kane energy 2|p|²/m is 0.96 eV, as a mean over polarisations (2.9 along a, 0.00 along b and 0.00 along c). The first transition at that point whose mean Kane energy is 1 eV or more lies 0.07 eV higher.", "The polarisations' onsets lie close together: their spread, from where one reaches 1 per μm to where all do, is 0.07 eV.", "Up to 9 eV, the mean ε₂, smoothed by 0.1 eV, has a peak of 7.5 at 6.1 eV.", "The mean index rises by 0.1635 from 656 to 486 nm, for an Abbe number of 8.3, which doesn't count, since the crystal absorbs at or near those wavelengths.", "Sunlight (AM1.5G) offers 6.5 mA/cm² above the band gap of 2.47 eV, of which a film 500 nm thick on a mirror, with no reflection at its front, absorbs 5.7. With only the radiative loss of a perfect absorber with that gap, a film's efficiency would be 11.3%.", "Spin–orbit coupling, which is left out, narrows the least direct gap by 0.13 eV, and may move the onsets by as much."]}, "run_times": {"this_property": ["HSE06 single point with band energies (6 atoms, 135 k-points, bands at 1 k-point): 14 s on 16 vCPUs (Intel Xeon).", "r²SCAN+rVV10 single point with independent-particle optics (6 atoms, 135 k-points, 77 bands, k·p interpolation between the k-points): 29 s on 4 vCPUs (Intel Xeon).", "r²SCAN+rVV10 single point with independent-particle optics (6 atoms, 135 k-points, 1 k-point for the optics, 10 empty bands): 27 s on 4 vCPUs (Intel Xeon).", "Together these used 7.5 vCPU-minutes."]}}